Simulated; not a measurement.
{"formula": "BiMgF5", "space_group": "C2/c", "property": "lattice thermal conductivity", "of": {"temperature_K": 300}, "method": {"name": "harmonic phonons by finite displacements in r²SCAN", "program": "Our DFT code for the forces and phonopy 4.13 for the interpolation, with our own scripts for the force constants and sums", "known_error": "In our tests of r²SCAN, 11 of 136 crystals with a measured structure had an imaginary mode, and in 7 crystals whose lowest mode was at 20i to 73i cm⁻¹, VASP's lay within 9 cm⁻¹ of it."}, "notes": ["Wavevectors q are in the reciprocal axes of the conventional cell.", "The vibrations are calculated without spin–orbit coupling, which can shift them with such heavy atoms.", "The remaining notes are on the crystal's structure and ground state.", "Without spin–orbit coupling, the gap in r²SCAN of a compound of Pb, Bi or Po can be far wider than the real one, as it is in PbTe and Bi₂Te₃.", "With spin–orbit coupling a gap in r²SCAN is usually too narrow, so it needn't be nearer the real one than the gap without."], "caution": "The crystal's structure or ground state is in some doubt; see the notes after the results.", "values": {"conductivity_W_per_m_K": null}, "structure": {"cell": {"a": 9.099, "b": 6.634, "c": 7.668, "beta": 114.81}, "sites": [["Bi", "4e", 0, 0.4455, 0.25], ["Mg", "4a", 0, 0, 0], ["F", "4e", 0, 0.0831, 0.25], ["F", "8f", 0.002, 0.3018, 0.9577], ["F", "8f", 0.2353, 0.006, 0.6182]], "relaxed_in": "r²SCAN", "starting_structure": "a calculated one from the Alexandria database"}, "ground_state": {"method": "r²SCAN", "program": "our DFT code", "energy_above_hull_meV_per_atom": 61, "magnetic_order": "none"}, "notes_on_the_results": {"notes": ["No conductivity was calculated, since the Boltzmann equation needs every phonon to be real.", "There are imaginary modes at 1 of the 6 wavevectors that were calculated. The lowest calculated mode is 14i cm⁻¹ at the zone-boundary point q = (1, 0, 0). It has 53% of its kinetic energy on F, 35% on Bi and 13% on Mg, and moves the atoms mostly along c. F moves furthest. So the crystal would probably distort at 0 K, unless zero-point motion prevents it. Heat can make such a structure stable, which harmonic phonons can't show.", "The remaining notes are on the crystal's structure and ground state.", "Learned potentials relaxed some other structures of this formula and put them higher, and DFT didn't calculate them, so one may still be lower."]}, "run_times": {"this_property": ["Our DFT code, r²SCAN single point, 27 runs (14 atoms, 4×4×4 k-mesh): 15 to 25 s each on 4 vCPUs (AMD EPYC), summing to 8.6 min.", "Our DFT code, r²SCAN single point, 81 runs (28 atoms, 32 k-points): 10 to 17 s each on 16 vCPUs (AMD EPYC), summing to 18 min.", "Our DFT code, r²SCAN DFPT permittivity and Born charges with their ground state (14 atoms, 48 k-points, further k-points of its own for the field's response): 12 s on 16 vCPUs (AMD EPYC).", "phonopy, phonon spectrum and thermal properties from given force constants (14 atoms): 4 s on 4 vCPUs (AMD EPYC).", "phonopy, phonon density of states from given force constants (14 atoms): 2 s on 4 vCPUs (AMD EPYC).", "Together these used 5.4 vCPU-hours."]}}